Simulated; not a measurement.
{"formula": "VCo2Ga3", "space_group": "P4/mmm", "property": "magnetic ground state among collinear orders", "method": {"name": "r²SCAN", "program": "dft", "known_error": "On metals of V to Ni other than oxides and halides in our tests, it told rightly whether a magnet has a net moment or is an antiferromagnet in 82 of 96, made strong magnets' net moments 14% too large on average, and gave moments to 13 of 22 that have no magnetic order. Its competing phases and elements may have used any of our builds. Put on one zero, their energies agreed within 0.13 meV per atom in nine of ten, but about one magnetic run in fifty ended in another state."}, "notes": ["The moments are spins alone, and a site's is that within a sphere whose radius is about 0.4 of its atom's shortest bond.", "r²SCAN puts the magnetic metals Cr, Fe and Co too low in energy beside many of their compounds, so one that has been made can seem unstable, most of all where that element is among its competing phases.", "Plain r²SCAN's moments in the antiferromagnetic metals that we tested were about right where the measured ones are large, but 1 to 2 μB too high where those are about 2 μB or less. Plain r²SCAN also gives moments, small or large, to many metals that have no magnetic order."], "caution": "Some of these results are doubtful; see the notes after them.", "structure": {"cell": {"a": 2.731, "c": 10.148}, "sites": [["V", "1a", 0, 0, 0], ["Co", "2g", 0, 0, 0.3492], ["Ga", "1d", 0.5, 0.5, 0.5], ["Ga", "2h", 0.5, 0.5, 0.1945]], "relaxed_in": "r²SCAN", "starting_structure": "a calculated one from the Alexandria database"}, "values": {"magnetic_order": "antiferromagnetic", "kind_of_order_is_decided_in_this_method": true, "net_moment_μB_per_formula_unit": 0.0, "site_moments_μB": {"V": [1.71, -1.71], "Co": [0.86, -0.86]}, "list_of_orders": [{"order": "the ground state's order (spins opposed in all of the V–V pairs at 2.73 Å and none of the Co–Co pairs at 3.06 Å)", "energy_meV_per_magnetic_atom": -71}, {"order": "spins opposed in half of the V–V pairs at 2.73 Å and none of the Co–Co pairs at 3.06 Å (0.7 μB on V and 0.7 μB on Co)", "energy_meV_per_magnetic_atom": -23}, {"order": "spins opposed in all of the V–V pairs at 2.73 Å and all of the Co–Co pairs at 3.06 Å (0.2 μB on Co)", "energy_meV_per_magnetic_atom": -21}, {"order": "parallel spins (0.4 μB on V and 0.3 μB on Co)", "energy_meV_per_magnetic_atom": 0}]}, "ground_state": {"method": "r²SCAN", "program": "dft", "energy_above_hull_meV_per_atom": 76}, "notes_on_the_results": {"notes": ["By their coarse meshes of k-points, the list's energies can be several meV off.", "Spins are opposed in all of the Co–Co pairs at 2.73 Å and in all of the V–V pairs at 2.73 Å. The spins form alternating (110) layers, 1.9 Å apart.", "This is the lowest state found from 21 collinear starts. The list's distances and energies, per V or Co atom, are from rougher runs with fewer k-points, on one structure close to the final one. With the two compared states relaxed and with the full k-points, this state lies 45 meV per V or Co atom below parallel spins. The list leaves out further states, from +12.3 up."]}}